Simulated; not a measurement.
{"formula": "Ti6CrRu5", "space_group": "Immm", "property": "magnetocrystalline anisotropy and orbital moments", "method": {"name": "r²SCAN with spin–orbit coupling, in the projected form, by second variation, summed by tetrahedra", "program": "dft", "known_error": "On 20 ferromagnetic metals in our tests, given their measured structures and orders, it had the measured easy direction for 16 and the anisotropy constant within a factor of two for 10, but another order can reverse its sign. r²SCAN has no unique form for spins that can tilt. On 60 random magnets with small cells, in the DFT code but with smearing, older PAW data and coarser k-meshes, the spin–orbit part in its multicollinear form, which we trust less, differed from the projected form's by a median of 21%, and had the other sign for 6. In the projected form, second variation came within 10% of self-consistent runs for 56 of the 58 of those that had both."}, "notes": ["The anisotropy is for 0 K, and includes the dipolar energy. We haven't tested the orbital moments against measurements.", "An element's sites are numbered as they come in the structure.", "The remaining notes are on the crystal's structure and ground state.", "r²SCAN puts the magnetic metals Cr, Fe and Co too low in energy beside many of their compounds, so one that has been made can seem unstable, most of all where that element is among its competing phases.", "r²SCAN can give a metal moments that are too large, or that the real one lacks, and can choose the wrong order."], "caution": "Some of these results are doubtful; see the notes after them.", "values": {"anisotropy_constant_MJ_per_m3": 0.036, "anisotropy_energy_meV_per_magnetic_atom": 0.039, "easy_axis": "c", "hard_axis": "b", "direction_is_clear_of_the_k_point_error": false, "spin_magnetisation_T": 0.09, "orbital_moments_μB": {"spins along c": {"Ti1": -0.003, "Ti2": -0.002, "Cr": 0.004, "Ru1": 0.005, "Ru2": 0.005, "Ru3": 0.004}, "spins along a": {"Ti1": -0.004, "Ti2": -0.002, "Cr": 0.004, "Ru1": 0.005, "Ru2": 0.005, "Ru3": 0.004}}}, "structure": {"cell": {"a": 4.341, "b": 6.125, "c": 13.004}, "sites": [["Ti", "4g", 0, 0.2501, 0], ["Ti", "8l", 0, 0.2498, 0.333], ["Cr", "2b", 0, 0.5, 0.5], ["Ru", "2c", 0.5, 0.5, 0], ["Ru", "4i", 0, 0, 0.1652], ["Ru", "4j", 0.5, 0, 0.333]], "relaxed_in": "r²SCAN", "starting_structure": "a calculated one from the Alexandria database"}, "ground_state": {"method": "r²SCAN", "program": "dft", "energy_above_hull_meV_per_atom": 22, "magnetic_order": "ferromagnetic"}, "notes_on_the_results": {"notes": ["Spin–orbit coupling is added to the collinear state by second variation. In r²SCAN the spin moments within atomic spheres are Ti1 −0.18, Ti2 −0.14, Cr 2.00, Ru1 0.09, Ru2 0.10, Ru3 0.06 μB.", "The easiest direction comes out as c. Spins along a cost 0.0392 meV per magnetic atom more, and along b, the hardest, 0.0532. The barrier between the first two is K = 0.0363 MJ/m³, to within about 0.0246 from the k-points and how they are summed. K is too near its error, so which direction is easier isn't settled.", "In meV per magnetic atom, the energy along a less that along c is made of +0.0365 from spin–orbit coupling in second variation with smearing, +0.0070 from removing the smearing and −0.0043 from the dipolar fields between the atoms (without a sample's shape). Half the change in each element's spin–orbit energy is Ti +0.0125, Cr +0.0045, Ru +0.0220. That splits what two elements cause together equally between them, and would add up to the first part if second order were exact.", "Orbital moments are means over a site's atoms, projected on orthogonalised (Löwdin) atomic orbitals, in second variation, and positive where parallel to the atom's spin.", "The anisotropy field 2|K|/M would be 0.97 T and the hardness 2.28, but no field, magnetic hardness or energy product is given as a value, since K's sign isn't settled.", "The dipolar part is summed over the spin density of the run without spin–orbit coupling. It leaves out each atom's field on itself, taking an atom to be all the points that lie nearest to it.", "In its projected form, r²SCAN sees the spin density only along the direction that is being tested, so a tilt of the spins away from that direction has no exchange field.", "The finest k-mesh has 1,944 points. The directions' energies are summed on it by tetrahedra, which have no smearing but converge more slowly with the k-mesh. The density, the spin and orbital moments and the elements' shares have a Gaussian smearing of 0.1 eV. The PAW data and the cutoff, of 528 eV, are the defaults of the DFT code."]}, "run_times": {"this_property": ["r²SCAN single point (12 atoms, 243 k-points, spin-polarised): 2.2 min on 4 vCPUs (Intel Xeon).", "NumPy and SciPy, dipolar sum over the spin density: 18 s on 4 vCPUs (Intel Xeon).", "r²SCAN single point with force-theorem magnetic anisotropy, continued from the converged state (12 atoms, 243 k-points, 1,944-point k-mesh for the non-self-consistent bands, spin-polarised): 22 min on 4 vCPUs (Intel Xeon).", "Together these used 97 vCPU-minutes."]}}